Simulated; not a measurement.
{"material": "amorphous SiO₂/largely crystalline HfO₂ with an oxide layer of 50% Sc and 50% Ta, at 10.9×10¹⁴ cations/cm²", "family": "thinner and thicker dipole layers between amorphous silica and largely crystalline hafnia", "design": {"dopant": "Ta", "codopant": "Sc", "share": 50, "cations": 12}, "added_cations_1e14_per_cm2": {"Sc": 5.44, "Ta": 5.44}, "method": "Learned potentials made this structure. NEP89 quenched the two films, and PET-MAD relaxed them, and then, with every mass set to 25 u, melted the middle of the stack at 5000 K, held it at 3200 K for 4.5 ps, cooled it to 1400 K in 9 ps and then to 100 K, and relaxed it. r²SCAN at 500 eV (PAW, Γ point, dipole correction) then relaxed it for up to 12 steps, towards 0.12 eV/Å. Atoms tagged 0 stayed where the potentials put them, and those tagged 2 moved as one body. The undoped stacks' and crystalline oxides' values were calculated beforehand in the DFT code, with the same PAW files. A threshold shift is the vacuum step of a blank, which is the same stack with a layer of HfO₂, less this stack's. The blank's layer has as many cations as this one. What HSE06 adds to the blank is taken from a blank with eight. No cell was tested for whether bonds still join the silica to the hafnia.", "check_against_measurements": "At this dose the method failed its check. With La, Al and Y, mean shifts from the blank were 0.37 V off, where predicting no shift gives 0.29, though the three came out in the measured order. From the stack with no layer, which wasn't the check's zero, they were 0.20 V off. The measured values were interpolated or scaled from other doses, and the other elements and quantities are unchecked at this one. Measured with Sc alone, in other stacks: −0.05 V for a whole film of its oxide, with fixed charge taken out (Adachi et al., ECS Transactions 11(4), 157, 2007). Measured with Ta alone, in other stacks: about +0.1 V from a cap of unknown dose (Sato et al., VLSI Symposium 2008).", "limits": "There is no silicon channel, gate metal or fixed charge, and the layer was put at the interface by hand. The potentials have no explicit long-range electrostatics. PET-MAD's energies favour large dipoles more than r²SCAN's do, so it probably exaggerates differences between layers. The slab's free faces can set its gap. The melt's height is fixed by an assumed volume for each oxide, which the added thickness mostly repeats.", "note": "This is one small glass. Its step scatters from glass to glass by 0.6 to 1.2 V, depending on the layer, so only the mean of many is a prediction. A state's shares are as the DFT code divides it among the atoms, and another division would give other shares.", "zero_of_the_shifts": "The blank only adds HfO₂ to HfO₂, which should shift nothing, yet its vacuum step lies 0.41 ± 0.05 V from that of the stack with no layer, for an unknown cause. So the zero of these shifts is unsure by about that much, and those from the blank were mostly more negative than the measured ones. This layer's mean shift is negative from the blank and positive from the stack with no layer, so the calculation doesn't show which way it moves a threshold.", "threshold_shift_of_all_cells_V": {"mean": -0.111, "standard_error": 0.075, "cells": 128, "mean_from_the_stack_with_no_layer": 0.299}, "r2SCAN": {"vacuum_step_hafnia_less_silica_eV": -1.644, "slab_gap_eV": 3.524, "highest_filled_state_shares": {"O": 0.95, "Si": 0.05, "Hf": 0.0, "Ta": 0.0, "Sc": 0.0}, "lowest_empty_state_shares": {"O": 0.35, "Si": 0.01, "Hf": 0.04, "Ta": 0.57, "Sc": 0.04}, "threshold_shift_V": -0.634, "largest_force_left_eV_per_angstrom": 0.362, "dopants": {"Sc": {"effective_coordination_number": 4.89, "oxygen_bond_angstrom": 2.083, "share_of_its_oxygens_on_Si": 0.46, "share_of_its_oxygens_on_Hf": 0.46}, "Ta": {"effective_coordination_number": 5.42, "oxygen_bond_angstrom": 1.962, "share_of_its_oxygens_on_Si": 0.31, "share_of_its_oxygens_on_Hf": 0.46}}, "Si_O_Si_bridges": 40, "oxygens_on_one_Si": 17, "O_O_bonds": 0}, "structure_from_the_learned_potentials": {"cell_angstrom": [10.5, 10.5, 31.0], "elements": "O O O Si O O Si O O Si Si Si O O Si Si O Si O Si O Si Si Si O O Si O Si O O O Si Si O O Si O O Si O O Si O O O O O O O O O O Si O Si Si O O Si O O O O O O O O Si O O O O Hf Hf O O O O O O O O Hf Hf O O Hf O O O Hf O O O O Hf Hf O O O O Hf O Hf O O O Hf O Hf Hf O O O O O Hf Hf Hf O O O Hf Hf O O Hf O Hf O O O Hf O Hf O O O O Hf O Hf O O O O O O O O O Ta Sc O Sc O Ta Ta O O O Sc O Ta O Ta Sc O O O O O O O O O Sc Ta Sc", "tags": "011011110011110001000010000011011101011110111101000011001110011110001010212112212221211212111111112222111222212212111221122122111222221121122211111111111111111111111111111111111111", "positions_angstrom": [[9.99, 1.163, 5.59], [9.022, 0.916, 9.893], [9.686, 6.108, 14.483], [6.334, 0.602, 7.38], [10.45, 8.337, 9.578], [5.627, 6.627, 12.27], [0.648, 3.704, 11.412], [10.075, 3.709, 12.626], [8.33, 4.993, 8.083], [7.31, 4.896, 9.347], [9.558, 2.367, 9.399], [4.065, 9.118, 9.808], [5.789, 2.338, 14.11], [2.022, 3.33, 12.203], [10.016, 8.405, 7.971], [2.273, 7.023, 7.2], [2.165, 5.665, 6.302], [7.067, 5.935, 12.225], [5.89, 4.426, 8.666], [10.462, 2.546, 6.379], [2.137, 4.033, 8.372], [7.879, 7.685, 6.157], [3.518, 3.846, 11.907], [8.198, 4.75, 6.466], [9.816, 9.944, 7.47], [5.176, 10.099, 6.828], [4.969, 8.501, 7.05], [7.59, 0.715, 6.362], [6.802, 3.559, 14.071], [7.407, 5.871, 10.597], [8.616, 7.689, 7.595], [4.361, 2.629, 11.334], [0.159, 9.771, 13.447], [8.723, 7.494, 14.552], [2.608, 6.528, 8.725], [8.325, 3.429, 9.747], [9.007, 10.452, 6.145], [10.279, 0.912, 13.547], [3.428, 5.02, 10.717], [7.556, 0.341, 10.22], [1.867, 7.333, 11.491], [3.49, 7.952, 6.606], [1.835, 8.867, 16.023], [7.856, 7.085, 13.084], [7.443, 9.567, 11.184], [4.865, 0.298, 12.508], [8.546, 9.016, 5.393], [9.36, 8.904, 13.91], [6.987, 0.029, 8.745], [0.841, 7.789, 7.25], [8.214, 6.169, 5.623], [1.482, 3.083, 6.019], [6.589, 1.499, 10.856], [5.039, 1.158, 11.161], [6.249, 7.796, 6.312], [5.566, 3.624, 7.268], [2.234, 5.175, 9.545], [4.413, 8.406, 11.218], [0.304, 2.528, 10.417], [2.477, 4.132, 6.787], [10.492, 2.224, 7.962], [7.121, 4.38, 12.701], [4.482, 0.207, 9.932], [2.425, 9.156, 9.713], [6.212, 4.753, 15.02], [5.664, 2.043, 7.58], [4.088, 3.887, 6.639], [4.992, 8.235, 8.639], [1.189, 8.565, 10.668], [6.736, 4.058, 6.219], [0.887, 5.017, 10.461], [9.41, 3.754, 6.036], [3.502, 0.368, 23.593], [8.866, 0.381, 21.355], [2.09, 5.625, 24.078], [1.27, 4.729, 17.522], [5.173, 6.946, 20.156], [8.71, 2.126, 25.557], [8.712, 9.122, 25.558], [4.658, 1.959, 21.545], [0.975, 0.376, 23.792], [6.226, 3.877, 23.793], [0.653, 9.126, 25.604], [5.554, 5.479, 18.626], [10.006, 0.375, 25.185], [9.993, 2.182, 21.627], [5.022, 1.14, 18.704], [2.091, 9.125, 24.078], [2.21, 6.815, 19.738], [8.711, 5.627, 25.56], [9.806, 3.871, 19.453], [8.746, 3.899, 21.431], [7.467, 2.166, 21.879], [2.17, 2.098, 21.911], [8.24, 7.929, 19.772], [7.141, 0.293, 19.974], [3.401, 7.44, 21.289], [6.0, 2.216, 20.148], [8.754, 7.37, 23.6], [3.461, 9.123, 25.551], [8.754, 0.37, 23.602], [0.652, 2.126, 25.606], [8.319, 7.769, 17.68], [2.413, 0.611, 19.802], [5.388, 8.442, 16.009], [6.227, 0.378, 23.792], [3.501, 3.872, 23.594], [0.973, 3.875, 23.79], [4.754, 7.375, 25.18], [6.262, 3.747, 17.767], [7.342, 9.126, 24.085], [2.089, 2.126, 24.077], [4.64, 9.297, 21.006], [5.9, 2.125, 25.606], [10.201, 6.581, 18.191], [5.703, 0.014, 16.254], [8.294, 1.991, 17.707], [4.754, 0.374, 25.178], [10.006, 3.874, 25.184], [0.907, 2.079, 20.16], [4.737, 4.064, 19.994], [0.976, 7.374, 23.792], [6.227, 7.377, 23.794], [3.395, 3.767, 21.454], [4.754, 3.875, 25.179], [5.901, 5.625, 25.607], [2.327, 9.05, 21.955], [6.386, 8.742, 20.179], [9.973, 9.247, 21.626], [7.341, 2.126, 24.084], [3.459, 2.123, 25.548], [3.461, 5.626, 25.549], [0.654, 5.624, 25.604], [10.006, 7.374, 25.184], [4.872, 6.339, 16.867], [9.083, 7.493, 21.555], [3.503, 7.371, 23.593], [3.062, 1.649, 16.077], [7.417, 9.01, 21.942], [8.751, 3.874, 23.602], [7.341, 5.626, 24.086], [5.9, 9.127, 25.606], [3.386, 0.275, 21.489], [7.845, 5.666, 21.979], [10.32, 5.934, 20.988], [7.342, 7.651, 15.631], [2.818, 5.629, 21.992], [0.749, 4.082, 15.054], [3.959, 4.733, 13.203], [1.603, 7.235, 16.087], [1.445, 2.084, 18.091], [3.27, 4.224, 15.949], [0.833, 5.567, 19.397], [6.88, 0.362, 17.778], [1.846, 3.962, 20.117], [4.869, 0.678, 14.515], [0.176, 1.901, 15.933], [8.166, 3.847, 18.079], [4.442, 5.387, 15.16], [4.014, 7.061, 14.457], [1.209, 9.855, 17.178], [9.152, 4.68, 16.725], [3.149, 0.526, 17.785], [9.618, 7.68, 16.131], [10.024, 2.676, 14.23], [7.375, 3.757, 19.966], [0.117, 5.948, 16.185], [3.605, 6.818, 12.268], [5.58, 9.197, 14.208], [3.436, 9.19, 16.373], [6.304, 8.671, 18.054], [8.615, 9.791, 17.495], [0.623, 9.529, 11.9], [10.004, 0.706, 19.597], [7.425, 5.937, 18.31], [1.376, 9.434, 14.53], [8.244, 2.951, 14.605], [6.11, 8.76, 12.349], [1.759, 3.039, 16.461], [10.107, 0.59, 17.588]]}, "structure_after_r2SCAN": {"cell_angstrom": [10.5, 10.5, 31.0], "elements": "O O O Si O O Si O O Si Si Si O O Si Si O Si O Si O Si Si Si O O Si O Si O O O Si Si O O Si O O Si O O Si O O O O O O O O O O Si O Si Si O O Si O O O O O O O O Si O O O O Hf Hf O O O O O O O O Hf Hf O O Hf O O O Hf O O O O Hf Hf O O O O Hf O Hf O O O Hf O Hf Hf O O O O O Hf Hf Hf O O O Hf Hf O O Hf O Hf O O O Hf O Hf O O O O Hf O Hf O O O O O O O O O Ta Sc O Sc O Ta Ta O O O Sc O Ta O Ta Sc O O O O O O O O O Sc Ta Sc", "tags": "011011110011110001000010000011011101011110111101000011001110011110001010212112212221211212111111112222111222212212111221122122111222221121122211111111111111111111111111111111111111", "positions_angstrom": [[9.99, 1.163, 5.59], [8.975, 0.94, 9.928], [9.828, 6.086, 14.132], [6.334, 0.602, 7.38], [10.465, 8.31, 9.554], [5.677, 6.477, 12.158], [0.694, 3.702, 11.336], [10.113, 3.71, 12.531], [8.33, 4.993, 8.083], [7.31, 4.896, 9.347], [9.524, 2.363, 9.383], [4.108, 9.137, 9.782], [5.75, 2.367, 13.871], [2.103, 3.293, 12.041], [10.016, 8.405, 7.971], [2.273, 7.023, 7.2], [2.165, 5.665, 6.302], [7.131, 5.828, 12.089], [5.89, 4.426, 8.666], [10.462, 2.546, 6.379], [2.137, 4.033, 8.372], [7.879, 7.685, 6.157], [3.584, 3.861, 11.761], [8.198, 4.75, 6.466], [9.816, 9.944, 7.47], [5.176, 10.099, 6.828], [4.969, 8.501, 7.05], [7.59, 0.715, 6.362], [6.861, 3.48, 13.862], [7.486, 5.946, 10.499], [8.616, 7.689, 7.595], [4.499, 2.787, 11.031], [0.212, 9.774, 13.239], [8.838, 7.457, 14.277], [2.608, 6.528, 8.725], [8.268, 3.413, 9.744], [9.007, 10.452, 6.145], [10.319, 0.894, 13.399], [3.438, 5.098, 10.661], [7.548, 0.262, 10.234], [1.898, 7.372, 11.451], [3.49, 7.952, 6.606], [1.888, 8.785, 15.743], [7.931, 7.018, 12.865], [7.602, 9.368, 11.022], [4.136, 0.621, 12.417], [8.546, 9.016, 5.393], [9.403, 8.891, 13.642], [6.987, 0.029, 8.745], [0.841, 7.789, 7.25], [8.214, 6.169, 5.623], [1.482, 3.083, 6.019], [6.521, 1.219, 11.095], [4.882, 1.188, 11.112], [6.249, 7.796, 6.312], [5.566, 3.624, 7.268], [2.231, 5.187, 9.518], [4.528, 8.448, 11.195], [0.296, 2.537, 10.36], [2.477, 4.132, 6.787], [10.492, 2.224, 7.962], [7.236, 4.269, 12.482], [4.476, 0.232, 9.832], [2.48, 9.127, 9.638], [6.371, 4.749, 14.783], [5.664, 2.043, 7.58], [4.088, 3.887, 6.639], [4.992, 8.235, 8.639], [1.235, 8.574, 10.576], [6.736, 4.058, 6.219], [0.888, 5.044, 10.43], [9.41, 3.754, 6.036], [3.569, 0.272, 23.174], [8.948, 0.333, 20.943], [2.156, 5.529, 23.659], [1.384, 4.687, 17.201], [5.254, 6.861, 19.788], [8.777, 2.03, 25.139], [8.779, 9.026, 25.14], [4.731, 1.875, 21.186], [1.041, 0.28, 23.374], [6.292, 3.781, 23.374], [0.719, 9.03, 25.186], [5.682, 5.378, 18.314], [10.073, 0.279, 24.766], [10.076, 2.13, 21.209], [5.089, 1.055, 18.433], [2.157, 9.029, 23.659], [2.226, 6.751, 19.385], [8.778, 5.531, 25.141], [9.915, 3.771, 18.994], [8.905, 3.907, 21.009], [7.54, 2.044, 21.481], [2.246, 1.993, 21.499], [8.293, 7.815, 19.378], [7.244, 0.209, 19.585], [3.474, 7.359, 20.897], [6.115, 2.156, 19.84], [8.82, 7.274, 23.182], [3.527, 9.027, 25.132], [8.821, 0.274, 23.183], [0.719, 2.03, 25.187], [8.36, 7.685, 17.319], [2.471, 0.444, 19.412], [5.436, 8.458, 15.639], [6.293, 0.282, 23.374], [3.568, 3.776, 23.176], [1.04, 3.779, 23.371], [4.821, 7.279, 24.761], [6.334, 3.628, 17.442], [7.409, 9.03, 23.667], [2.155, 2.03, 23.659], [4.713, 9.205, 20.607], [5.967, 2.029, 25.187], [10.261, 6.492, 17.834], [5.605, -0.009, 16.027], [8.358, 1.891, 17.33], [4.82, 0.278, 24.759], [10.073, 3.778, 24.765], [1.028, 1.972, 19.764], [4.868, 3.98, 19.681], [1.042, 7.278, 23.373], [6.294, 7.281, 23.376], [3.472, 3.682, 21.066], [4.821, 3.779, 24.76], [5.967, 5.529, 25.188], [2.408, 8.962, 21.549], [6.448, 8.666, 19.788], [10.03, 9.164, 21.195], [7.407, 2.03, 23.666], [3.526, 2.027, 25.13], [3.528, 5.53, 25.131], [0.72, 5.528, 25.186], [10.073, 7.278, 24.765], [4.999, 6.306, 16.627], [9.143, 7.419, 21.151], [3.57, 7.275, 23.174], [3.157, 1.552, 15.652], [7.484, 8.892, 21.54], [8.818, 3.778, 23.183], [7.408, 5.53, 23.668], [5.967, 9.031, 25.187], [3.482, 0.185, 21.078], [7.875, 5.583, 21.574], [10.309, 5.742, 20.62], [7.41, 7.631, 15.297], [2.893, 5.544, 21.59], [0.92, 4.037, 14.77], [3.993, 4.707, 13.097], [1.702, 7.146, 15.766], [1.793, 2.075, 17.784], [3.496, 4.155, 15.81], [0.903, 5.463, 19.012], [6.923, 0.313, 17.431], [1.919, 3.886, 19.763], [4.734, 0.745, 14.274], [0.276, 1.916, 15.769], [8.259, 3.745, 17.692], [4.597, 5.357, 14.95], [4.194, 7.086, 14.284], [1.211, 9.729, 16.884], [9.263, 4.562, 16.317], [3.342, 0.461, 17.441], [9.702, 7.596, 15.81], [10.055, 2.635, 14.087], [7.512, 3.686, 19.593], [0.218, 5.862, 15.849], [3.648, 6.856, 12.161], [5.661, 9.326, 13.855], [3.472, 9.131, 16.087], [6.365, 8.615, 17.687], [8.64, 9.707, 17.103], [0.683, 9.623, 11.709], [10.099, 0.64, 19.195], [7.538, 5.817, 17.918], [1.43, 9.366, 14.269], [8.244, 2.796, 14.418], [6.362, 8.512, 12.204], [1.955, 2.994, 16.151], [10.136, 0.455, 17.214]]}, "run_times": ["melt and quench of 2 cells with the learned potential PET-MAD, 64 runs (180 atoms): 2,666 to 7,675 s each on 4 vCPUs (AMD EPYC, Intel Xeon).", "r²SCAN relaxation, 128 runs (180 atoms): 144 to 955 s each on 16 vCPUs (AMD EPYC, Intel Xeon).", "HSE06 single point, 4 runs (180 atoms): 532 to 933 s each on 16 vCPUs (AMD EPYC)."]}